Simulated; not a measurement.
{"formula": "Ba3HfTa4O15", "space_group": "Pc", "property": "refractive index and optical absorption", "method": {"name": "r²SCAN by independent particles, moved to HSE06's gap, without excitons, local fields, phonons or spin–orbit coupling", "program": "dft", "known_error": "In our tests on 54 crystals with direct gaps over 1.2 eV, it missed the refractive index measured below the gap by 3% on average, while Abbe numbers were about a quarter too high, and absorption near the edge was often only half the measured."}, "notes": ["The onsets share the error of HSE06's gap. In our tests on 25 oxides of early transition metals to which it gave 2 to 4 eV, HSE06 missed the measured gap, mostly an edge of absorption, by 0.4 eV on average, and was usually too wide.", "The remaining notes are on the crystal's structure and ground state.", "The gap in r²SCAN is typically 20 to 30% too narrow, by our tests."], "caution": "Some of these results are doubtful; see the notes after them.", "structure": {"cell": {"a": 3.995, "b": 12.711, "c": 12.732, "beta": 89.94}, "sites": [["Ba", "2a", 0, 0.0658, 0], ["Ba", "2a", -0.0047, 0.4364, 0.317], ["Ba", "2a", 0.004, 0.249, 0.6614], ["Hf", "2a", 0.5069, 0.174, 0.4455], ["Ta", "2a", 0.4778, 0.251, 0.165], ["Ta", "2a", 0.4971, 0.4623, 0.5845], ["Ta", "2a", 0.5009, 0.0375, 0.7406], ["Ta", "2a", 0.4986, 0.3225, 0.8779], ["O", "2a", 0.007, 0.1627, 0.4649], ["O", "2a", 0.0076, 0.4601, 0.5927], ["O", "2a", 0.0078, 0.3319, 0.8713], ["O", "2a", 0.007, 0.0458, 0.7462], ["O", "2a", 0.005, 0.2482, 0.1611], ["O", "2a", 0.5085, 0.3215, 0.5287], ["O", "2a", 0.507, 0.4675, 0.9477], ["O", "2a", 0.5086, 0.3976, 0.7362], ["O", "2a", 0.5061, 0.022, 0.3843], ["O", "2a", 0.5071, 0.1063, 0.6034], ["O", "2a", 0.5071, 0.1877, 0.8036], ["O", "2a", 0.5095, 0.4044, 0.1642], ["O", "2a", 0.5094, 0.095, 0.1651], ["O", "2a", 0.5098, 0.243, 0.0074], ["O", "2a", 0.508, 0.2668, 0.3162]], "relaxed_in": "r²SCAN", "starting_structure": "a calculated one from the Materials Project"}, "values": {"refractive_index_at_long_wavelengths": 2.08, "electronic_permittivity": 4.32, "refractive_index_at_589_nm": 2.13, "refractive_index_at_589_nm_by_polarisation": {"along c": 2.12, "along b": 2.12, "along a": 2.15}, "birefringence_at_long_wavelengths": 0.03, "birefringence_at_589_nm": 0.036, "abbe_number": 30, "onset_of_direct_absorption_at_1_per_μm_eV": 4.73, "onset_above_band_gap_eV": 0.86, "onset_of_direct_absorption_at_10_per_μm_eV": 5.09, "direct_absorption_at_589_nm_per_μm": 0, "efficiency_of_an_ideal_solar_cell_0.5_μm_thick_by_direct_absorption_percent": 0.0}, "ground_state": {"method": "r²SCAN", "program": "dft", "energy_above_hull_meV_per_atom": 5, "magnetic_order": "none"}, "notes_on_the_results": {"notes": ["Every transition is moved up by 0.99 eV, which makes the least direct gap 4.21 eV, as in HSE06. The band gap in HSE06 is 3.87 eV, and without phonons nothing is absorbed between the two.", "The transition across r²SCAN's least direct gap, at Γ, is forbidden or nearly so: its Kane energy 2|p|²/m is under 0.01 eV. The first transition at that point whose mean Kane energy is 1 eV or more lies 0.99 eV higher.", "Direct absorption that is under 1 per μm, but can still matter in a thick piece, begins at the least direct gap of 4.21 eV.", "Some polarisation reaches 1 per μm at 4.56 eV, and at 4.82 eV all of them do, a spread of 0.26 eV. The first polarisation lies along a and the last along b, 90° apart.", "Up to 11 eV, the mean ε₂, smoothed by 0.1 eV, has a peak of 5.9 at 6.7 eV.", "Spin–orbit coupling, which is left out, narrows the least direct gap by 0.07 eV, and may move the onsets by as much."]}, "run_times": {"this_property": ["HSE06 single point with band energies (46 atoms, 24 k-points, bands at 6 k-points): 3.5 min on 32 vCPUs (Intel Xeon).", "r²SCAN single point with independent-particle optics (46 atoms, 32 k-points, 416 bands, k·p interpolation between the k-points): 2.3 min on 16 vCPUs (AMD EPYC).", "r²SCAN single point with independent-particle optics (46 atoms, 32 k-points, 1 k-point for the optics, 152 empty bands): 61 s on 16 vCPUs (AMD EPYC).", "Together these used 2.8 vCPU-hours."]}}